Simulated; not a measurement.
{"formula": "Ba2SrBN3", "space_group": "P4/mmm", "property": "electronic permittivity and Born charges", "method": {"name": "HSE06 perturbation theory, with the ions held, on the structure from r²SCAN", "program": "dft", "known_error": "In our tests of HSE06 on 19 crystals without moments, the electronic permittivity was typically 2% from the measured one, and at worst 35% too low."}, "notes": ["The indices and the reflectance, at normal incidence, hold well below the gap and above the vibrations, and the polarisability is by Clausius and Mossotti's relation. A single permittivity is a mean over directions, and the single index and the reflectance follow from the mean electronic permittivity. The principal indices are listed lowest first, and the birefringence is their spread.", "Tensors have x along a and y in the plane of a and b, and a Born tensor is that of the atom at its site's listed position, with a row for each direction of the field. An element's sites are numbered in the structure's order.", "The remaining notes are on the crystal's structure and ground state.", "The gap in r²SCAN is typically 20 to 30% too narrow, by our tests."], "caution": "Some of these results are doubtful; see the notes after them.", "values": {"electronic_permittivity": 4.97, "refractive_index": 2.23, "principal_refractive_indices": [2.059, 2.059, 2.535], "birefringence": 0.475, "reflectance_below_the_gap": 0.145, "electronic_polarisability_Å3_per_formula_unit": 18.9, "electronic_permittivity_tensor": [[4.24, 0, 0], [0, 4.24, 0], [0, 0, 6.42]], "born_charges_e": [{"site": "Ba", "mean": 2.59, "tensor": [[2.35, 0, 0], [0, 2.35, 0], [0, 0, 3.06]]}, {"site": "Sr", "mean": 2.44, "tensor": [[2.48, 0, 0], [0, 2.48, 0], [0, 0, 2.37]]}, {"site": "B", "mean": 1.0, "tensor": [[-0.37, 0, 0], [0, -0.37, 0], [0, 0, 3.74]]}, {"site": "N1", "mean": -3.65, "tensor": [[-2.9, 0, 0], [0, -2.9, 0], [0, 0, -5.15]]}, {"site": "N2", "mean": -2.48, "tensor": [[-1.95, 0, 0], [0, -1.95, 0], [0, 0, -3.55]]}]}, "structure": {"cell": {"a": 4.027, "c": 8.561}, "sites": [["Ba", "2g", 0, 0, 0.2906], ["Sr", "1c", 0.5, 0.5, 0], ["B", "1d", 0.5, 0.5, 0.5], ["N", "1a", 0, 0, 0], ["N", "2h", 0.5, 0.5, 0.342]], "relaxed_in": "r²SCAN", "starting_structure": "a calculated one, made by putting other elements into a structure from the Materials Project or the Crystallography Open Database and relaxing it with the learned potential PET-OMat"}, "ground_state": {"method": "r²SCAN", "program": "dft", "energy_above_hull_meV_per_atom": 11, "magnetic_order": "none"}, "notes_on_the_results": {"notes": ["Where the gap without exact exchange is narrow or closed, as it is here, HSE06's electronic permittivity can be far off.", "The structure's stability wasn't tested in HSE06. In r²SCAN a vibration at Γ is imaginary, at 118i cm⁻¹."]}, "run_times": {"this_property": ["HSE06 single point (7 atoms, 64 k-points): 9 s on 16 vCPUs (AMD EPYC).", "HSE06 DFPT permittivity and Born charges with their ground state (7 atoms, 64 k-points, further k-points of its own for the field's response): 80 s on 16 vCPUs (Intel Xeon).", "Together these used 24 vCPU-minutes."]}}